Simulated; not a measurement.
{"formula": "Ti3Pd2Al3", "space_group": "Immm", "property": "plasma frequency and Fermi velocity", "method": {"name": "r²SCAN", "program": "The DFT code and BoltzTraP2 26.3.1", "known_error": "In our tests on 28 metals, its plasma frequencies missed the measured ones by 13% in the median and were mostly too high, most of all in the magnets Fe and FeSn, at 1.7 and 2.6 times the measured."}, "notes": ["BoltzTraP2 interpolated the bands from 278 irreducible k-points. The sums over the Fermi surface are at 300 K, without spin–orbit coupling. The plasma frequency is Drude's, unscreened. All electrons are taken to have one mean free path λ, which isn't calculated. Correlations that make electrons heavier are left out.", "These are the figures of the magnetic order that is given, and can change much with that order.", "The remaining notes are on the crystal's structure and ground state.", "r²SCAN can give a metal moments that are too large, or that the real one lacks, and can choose the wrong order."], "caution": "The crystal's structure or ground state is in some doubt; see the notes after the results.", "values": {"plasma_frequency_eV": 2.53, "rms_fermi_velocity_1e5_m_per_s": 2.77, "resistivity_times_mean_free_path_1e-16_ohm_m2": 23.4, "lowest_plasma_frequency_eV": 2.06, "highest_plasma_frequency_eV": 3.12, "resistivity_times_mean_free_path_along_best_axis_1e-16_ohm_m2": 15.9, "resistivity_times_mean_free_path_along_worst_axis_1e-16_ohm_m2": 37.0, "spin_polarisation_of_current_percent": 1}, "structure": {"cell": {"a": 4.045, "b": 4.084, "c": 15.073}, "sites": [["Ti", "2a", 0, 0, 0], ["Ti", "4j", 0.5, 0, 0.1275], ["Pd", "4i", 0, 0, 0.247], ["Al", "2c", 0.5, 0.5, 0], ["Al", "4j", 0.5, 0, 0.3655]], "relaxed_in": "r²SCAN", "starting_structure": "a calculated one from the Alexandria database"}, "ground_state": {"method": "r²SCAN", "program": "dft", "energy_above_hull_meV_per_atom": 36, "magnetic_order": "ferromagnetic", "kind_of_order_is_decided_in_this_method": false}, "notes_on_the_results": {"notes": ["The plasma frequency is 3.12 eV along b, 2.28 along a and 2.06 along c, with a root mean square of 2.53.", "The resistivity times λ is 15.9 × 10⁻¹⁶ Ω m² along b, 26.2 along a and 37.0 along c, with a harmonic mean of 23.4.", "The mean plasma frequency is 1.80 eV for the majority spin and 1.78 eV for the minority spin, which add in squares. In these sums the two spins have 0.26 and 0.24 states per eV and atom, with root-mean-square velocities of 2.73 and 2.82 × 10⁵ m/s. With one relaxation time, the current's spin polarisation is 1%, in favour of the majority spin.", "The remaining notes are on the crystal's structure and ground state.", "The magnetic order is undecided, since the lowest states are too close to rank with confidence."]}, "run_times": {"this_property": ["r²SCAN single point with band energies, 3 runs (8 atoms, 768 k-points, spin-polarised): from 16 s (bands at 110 k-points) to 25 s (bands at 278 k-points) on 16 vCPUs (AMD EPYC), summing to 65 s.", "BoltzTraP2, band interpolation and Boltzmann transport, 2 runs (8 atoms, 13 bands): 5 s (110 irreducible k-points) and 6 s (278 irreducible k-points) on 4 vCPUs (AMD EPYC).", "Together these used 18 vCPU-minutes."]}}